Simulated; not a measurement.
{"what": "Modifying a surface, as before an etch: added N, on bare Cu(110)", "coverage": "8 N atoms in the cell, which is 11.2 per nm², or 1 for each (1×1) cell of the unreconstructed face", "series": "The coverage changes, through 1, 2, 4, 6, 8 and 12 in the cell.", "method": "Plane-wave PAW DFT in our DFT code, with a smooth cutoff centred on 570 eV, a Γ-centred 3×5 mesh, a dipole correction, and Gaussian smearing of 0.2 eV, extrapolated to zero. Slabs and gases were relaxed in r²SCAN+rVV10. RPBE and rev-vdW-DF2 are single points on the r²SCAN+rVV10 structures and lattice, and of those only rev-vdW-DF2 has dispersion. The cell keeps the untreated lattice, so a modified layer can be strained. Energies have no zero-point, thermal or spin–orbit terms, and none is a barrier. Each slab's energy had a search for lower electronic states, spin-polarised ones included. Each gas is the lowest of a few shapes, in each functional's own lowest spin, which needn't be the measured ground state.", "starting_surface": "Cu₆₄, over 71.7 Å². The slab was cut from the bulk crystal, with 8 atomic layers. The lowest 3 are held at the bulk's places.", "search": "Basin hopping with short anneals, on the learned potentials PET-MAD-XS and PET-MAD-S (1.6), which have no spin, tried 9,619 structures, with the added atoms on the surface, in its bonds and beneath it. From the lowest, 400 more were tried on another learned potential. In at least one round the lowest there didn't count, as part of its layer had come off or stood too high. The lowest structures at a lower coverage (repeated at other sites) and with other added elements were also tried here, first on a learned potential. The surface's own atoms could move, but none was added or lost. A structure didn't count if a molecule had come off, if two like added atoms had bonded, if one lay among the held atoms, or if it stood over 6 Å above the starting top. DFT calculated 18 of them and relaxed 6, with PET-MAD-S choosing the optimiser's steps. DFT ranked them without spin, apart from the few that had a search for lower states, and then tried 16 of the others again with spin. The lowest in this cell needn't be the real surface's form, nor one that it can reach.", "known_errors": "This kind's check against measurements passed for structures, and missed for energies and levels. In r²SCAN+rVV10, 25 bond lengths of adatoms on metals, Si and Ge were off by a mean 1.3% (0.03 Å), and the commonest site was right in all 30 layers, though for I on Ni(100) the lowest structure was a rebuilt one, and not the measured overlayer. It overbound H, O, Cl and I on metals by a mean 12% of the bond to the free atom (0.41 eV in 14 cases, against a mark of 8%), and by 28% in the four with a halogen. On those 14, rev-vdW-DF2 erred by 12% and RPBE by 5%. They take the lowest calculated coverage, which can be below the measured one. In r²SCAN+rVV10, eight changes of a work function, ionisation energy or electron affinity were off by a mean 38% (0.51 eV, against a mark of 25%), and 11 of 12 measured signs were right. The largest error was 87% (2.6 eV), for O on diamond, where the search found a rebuilt layer that the real surface needn't have. Against nine measured enthalpies of reactions among main-group gases, the bare electronic energies were off by a mean 2% (0.16 eV) in r²SCAN+rVV10, 8% in RPBE, 5% in rev-vdW-DF2 and 2% in HSE06. Against four of tungsten's fluorides, which also lack spin–orbit coupling, r²SCAN+rVV10 overbound by a mean 7% (0.9 eV). Removal energies haven't been checked against measurements, and aren't etch rates. They can jump by several eV between coverages, with how well the hole heals. Of about 1,600 whose remaining atoms another calculation also reached, a fifth were over 10% lower with the rest in its lowest known form. RPBE's removal energies can be far below the others'. In one test each on Si, TiN and HfO₂, relaxing the slabs in RPBE at its own volume raised them by 1, 5 and 19% (up to 0.65 eV), which closed under a fifth of that difference. A second search, twice as hard and from another seed, ended over 0.05 eV a cell above or below the first in 3 of 78 plain overlayers, and in 33 of 76 rebuilt layers. Those 33 differed by a median 3% of the mean reaction energy (0.04 eV), and four by over 10%. On the same structures and one k-point, VASP differed from our DFT code by a mean 0.7% in both 173 reaction energies (0.01 eV) and 100 removal energies (0.03 eV). Lower structures can still have been missed. A rebuilt layer's shift of levels depends on the structure that its search ended in, which all the methods share. In 76 such layers a second search moved it by a mean 22% (0.24 eV) in r²SCAN+rVV10, and by up to 2 eV, with a change of sign. It moved 78 plain overlayers' shifts by a mean 4%, and seven of those by 0.05 to 0.5 eV.", "lowest_structure_in_r²SCAN+rVV10": "Back bonds broken in the cell: 20. Added atoms that lie beneath a neighbour: 4. Atoms other than H, N, O, S and halogens that lie over 1.2 Å from the starting places that they best match: 6 Cu (up to 2.3 Å; 2 lifted by over 1.5 Å, and at most 1.7). New bonds among the surface's own atoms: 6 Cu–Cu.", "reaction_energies_eV (negative is downhill)": [{"reaction": "1/2 N₂(g) → N(surface)", "mean_from_the_starting_surface": {"r²SCAN+rVV10": 0.51, "RPBE": 1.27, "rev-vdW-DF2": 0.73}, "methods_on_its_sign": "they agree", "mean_from_6_to_8_in_the_cell": {"r²SCAN+rVV10": 0.87, "RPBE": 1.83, "rev-vdW-DF2": 1.14}}, {"reaction": "N(g) → N(surface)", "mean_from_the_starting_surface": {"r²SCAN+rVV10": -4.28, "RPBE": -3.79, "rev-vdW-DF2": -4.43}, "methods_on_its_sign": "they agree"}, {"reaction": "NH₃(g) → N(surface) + 3/2 H₂(g)", "mean_from_the_starting_surface": {"r²SCAN+rVV10": 1.51, "RPBE": 2.07, "rev-vdW-DF2": 1.57}, "methods_on_its_sign": "they agree"}], "taking_off_an_atom": {"about": "The energy to take one atom of the surface into the gas, alone or with ligands from within 5 Å. PET-MAD-S ranked up to 12 unlike atoms that have enough within that reach, mostly with only their own and the nearest others, and DFT relaxed what the easiest of those left behind. That had no further search, so each value is an upper bound on its reaction's energy in this cell. A lone atom was taken from a modified site. Bonds and moves are net changes, since a like atom can drop into the hole. Only these products were tried.", "from_this_surface": [{"leaves_as": "Cu(g)", "its_unpaired_electrons_in_r²SCAN+rVV10": 1, "energy_eV": {"r²SCAN+rVV10": 4.48, "RPBE": 3.0, "rev-vdW-DF2": 3.79}, "methods_on_the_sign": "they agree", "bonds_cut": {"Cu–Cu": 6, "Cu–N": 2}, "atoms_tried": 6, "largest_move_of_the_rest_Å": 0.36}], "from_the_starting_surface": [{"leaves_as": "Cu(g)", "its_unpaired_electrons_in_r²SCAN+rVV10": 1, "energy_eV": {"r²SCAN+rVV10": 4.51, "RPBE": 3.31, "rev-vdW-DF2": 3.91}, "methods_on_the_sign": "they agree", "bonds_cut": {"Cu–Cu": 7}, "atoms_tried": 3, "largest_move_of_the_rest_Å": 0.06}]}, "the_modified_layer": {"about": "All in r²SCAN+rVV10, as means over each group. For the surface's own atoms, two numbers are the values before and after the modification. Bonds are judged by distance. A back bond joins two of the starting surface's atoms, other than H and terminal groups, and counts as broken once it's 25% longer or another atom has gone into it. ICOHP (more negative for a stronger covalent bond, and not a bond energy) and the bond order ICOBI come from our DFT code's own, still provisional projection, and compare only between bonds of the same elements. Bader's charges are left out where their basins are in doubt. Löwdin's depend on the projection, and show only trends.", "added_atoms": [{"atoms": "2 N, bonded to 6 Cu, with at least one of those over 0.6 Å above it", "height_over_those_Å": 0.3, "Bader_charge_e": -1.33, "Löwdin_charge_e": -1.31, "N–Cu": {"length_Å": 1.907, "range_Å": [1.79, 2.15], "ICOHP_eV": -2.69, "ICOBI": 0.32}}, {"atoms": "2 N, bonded to 5 Cu", "height_over_those_Å": 0.38, "Bader_charge_e": -1.29, "Löwdin_charge_e": -1.29, "N–Cu": {"length_Å": 1.857, "range_Å": [1.78, 2.01], "ICOHP_eV": -3.1, "ICOBI": 0.39}}, {"atoms": "2 N, bonded to 4 Cu", "height_over_those_Å": 0.46, "Bader_charge_e": -1.2, "Löwdin_charge_e": -1.24, "N–Cu": {"length_Å": 1.813, "range_Å": [1.78, 1.85], "ICOHP_eV": -3.55, "ICOBI": 0.45}}, {"atoms": "2 N, bonded to 5 Cu, with at least one of those over 0.6 Å above it", "height_over_those_Å": -0.05, "Bader_charge_e": -1.25, "Löwdin_charge_e": -1.29, "N–Cu": {"length_Å": 1.892, "range_Å": [1.83, 1.98], "ICOHP_eV": -2.76, "ICOBI": 0.32}}], "lowest_and_highest_added_atom_over_the_starting_top_Å": [-3.26, 1.37], "mean_distance_to_the_nearest_like_added_atom_Å": {"N": 3.56}, "the_surface's_atoms": [{"atoms": "4 Cu, bonded to 1 N of the added atoms", "rise_Å": -0.01, "Bader_charge_e": [0.01, 0.16], "change_of_Löwdin_charge_e": 0.15, "back_bonds_an_atom": {"before": 12.0, "kept": 11.5, "broken": 0.5}, "kept_back_bonds": {"to": "Cu", "length_Å": [2.517, 2.538], "ICOHP_eV": [-0.83, -0.75], "ICOBI": [0.101, 0.095]}}, {"atoms": "16 Cu, bonded to 2 N of the added atoms", "rise_Å": 0.47, "Bader_charge_e": [0.0, 0.5], "change_of_Löwdin_charge_e": 0.45, "back_bonds_an_atom": {"before": 9.4, "kept": 7.9, "broken": 1.5, "new": {"Cu": 0.8}}, "kept_back_bonds": {"to": "Cu", "length_Å": [2.498, 2.642], "ICOHP_eV": [-0.86, -0.49], "ICOBI": [0.116, 0.063]}}, {"atoms": "2 lifted Cu, bonded to 2 N of the added atoms", "rise_Å": 1.72, "Bader_charge_e": [-0.01, 0.53], "change_of_Löwdin_charge_e": 0.46, "back_bonds_an_atom": {"before": 11.0, "kept": 7.0, "broken": 4.0}, "kept_back_bonds": {"to": "Cu", "length_Å": [2.492, 2.607], "ICOHP_eV": [-0.88, -0.47], "ICOBI": [0.122, 0.068]}}], "broken_back_bonds_in_the_cell": 20}, "levels_eV": {"work_function_before_and_after": {"r²SCAN+rVV10": [4.54, 4.85], "RPBE": [4.3, 4.53], "rev-vdW-DF2": [4.73, 4.99]}, "its_change": {"r²SCAN+rVV10": 0.31, "RPBE": 0.24, "rev-vdW-DF2": 0.27}}, "other_structures": {"others_that_r²SCAN+rVV10_relaxed_to_within_0.01_to_0.2_eV_a_cell": 2, "some_with_other_sites_or_bonds (which needn't be the next lowest)": [{"r²SCAN+rVV10_energy_above_this_one_eV_a_cell": 0.0, "added_atoms": "3 N bonded to 6 Cu, with at least one of those over 0.6 Å above it; 2 N bonded to 4 Cu; 2 N bonded to 5 Cu; 1 N bonded to 5 Cu, with at least one of those over 0.6 Å above it. Broken bonds of the surface's own: 22. New ones: 6."}]}, "structure": {"about": "Relaxed in r²SCAN+rVV10, in Cartesian Å, and without its 16 deepest atoms.", "cell": [[10.07, 0.0, 0.0], [0.0, 7.121, 0.0], [0.0, 0.0, 28.0]], "added": ["N 4.33 3.56 12.10", "N 4.33 0.00 12.09", "N 7.94 7.12 11.24", "N 7.93 3.56 11.22", "N 1.28 3.56 9.97", "N 1.28 0.00 9.97", "N 8.49 0.00 7.48", "N 8.51 3.56 7.46"], "others": ["Cu 4.35 1.78 12.02", "Cu 4.35 5.34 12.02", "Cu 6.09 7.12 11.52", "Cu 6.09 3.56 11.52", "Cu 7.97 5.34 11.31", "Cu 7.97 1.78 11.31", "Cu 2.87 3.56 10.98", "Cu 2.87 0.00 10.98", "Cu 9.74 7.12 10.87", "Cu 9.74 3.56 10.87", "Cu 1.34 1.78 9.75", "Cu 1.34 5.34 9.75", "Cu 6.11 5.34 9.69", "Cu 6.11 1.78 9.69", "Cu 3.80 1.78 9.51", "Cu 3.80 5.34 9.51", "Cu 7.75 7.12 9.24", "Cu 7.75 3.56 9.22", "Cu 0.11 7.12 8.37", "Cu 0.11 3.56 8.37", "Cu 5.10 7.12 8.34", "Cu 5.10 3.56 8.34", "Cu 2.59 7.12 8.26", "Cu 2.59 3.56 8.26", "Cu 8.78 1.78 7.13", "Cu 8.78 5.34 7.13", "Cu 6.28 1.78 7.13", "Cu 6.28 5.34 7.13", "Cu 3.83 1.78 7.03", "Cu 3.83 5.34 7.03", "Cu 1.32 1.78 7.03", "Cu 1.32 5.34 7.03", "Cu 0.04 3.56 5.77", "Cu 2.54 3.56 5.77", "Cu 2.54 0.00 5.77", "Cu 0.04 0.00 5.77", "Cu 5.04 7.12 5.77", "Cu 5.04 3.56 5.77", "Cu 7.51 0.00 5.76", "Cu 7.50 3.56 5.76", "Cu 3.78 5.34 4.52", "Cu 3.78 1.78 4.52", "Cu 6.29 5.34 4.52", "Cu 6.29 1.78 4.52", "Cu 8.81 5.34 4.52", "Cu 8.81 1.78 4.52", "Cu 1.26 5.34 4.52", "Cu 1.26 1.78 4.52"]}, "run_times": ["r²SCAN+rVV10 relaxation of the starting surface in our DFT code, with other functionals' single points (64 atoms): 1,625 s on 16 vCPUs (AMD EPYC).", "r²SCAN+rVV10 relaxations of a gas in our DFT code, with other functionals' single points, 5 runs (1 to 4 atoms): 29 to 352 s each on 8 vCPUs (AMD EPYC, Intel Xeon).", "relaxations with the treatment undone, on the learned potential PET-MAD-S (1.6): 36 s on 32 vCPUs (AMD EPYC 9755).", "r²SCAN+rVV10 relaxations of the surfaces that products leave behind, in our DFT code, with other functionals' single points, 2 runs (63 to 71 atoms): 877 to 2,069 s each on 32 vCPUs (AMD EPYC, Intel Xeon).", "basin hopping on the learned potentials PET-MAD-XS and PET-MAD-S (1.6), 2 runs (72 atoms): 1,087 to 1,772 s each on 16 vCPUs (AMD EPYC, Intel Xeon).", "random changes to structures, with no calculation, 2 runs: 8 to 9 s each on 4 vCPUs (AMD EPYC).", "relaxations with a learned potential, and not DFT, 5 runs (72 atoms): 1 to 40 s each on one shared H100.", "r²SCAN+rVV10 relaxations of a coverage's candidates in our DFT code, with other functionals' single points, 2 runs (72 atoms): 4,393 to 5,500 s each on 32 vCPUs (Intel Xeon, Intel Xeon 6975P-C)."]}